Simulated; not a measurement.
{"formula": "GdYO2", "space_group": "P6_3/mmc", "property": "electric field gradients and quadrupole couplings", "method": {"name": "r²SCAN", "program": "dft", "known_error": "In our tests on 74 crystals, none a known magnet or with a U, 83 quadrupole couplings lay typically 10% from the measured ones, but small ones can be far off, and in four salts with nearly degenerate d orbitals Fe's Mössbauer splittings were mostly 1.6 to 3 times too large."}, "notes": ["The gradients are for atoms at rest. Vzz is the tensor's principal value of largest size. A coupling is the size of eQVzz/h, for the isotope's tabulated quadrupole moment Q (Stone, IAEA, INDC(NDS)-0833, 2021).", "Spin–orbit coupling is left out, which can move the gradients at and beside Gd. In our tests it moved some heavy elements' by next to nothing, and Bi's in Bi₂Se₃ by over half.", "The gradient at Gd is less sure than the known error says: in our tests on three metals, Gd's was 0.4 to 1.6 times the measured one.", "The gradients are those of the magnetic state, whose order, uneven filling of the orbitals or slight distortion can give a site a gradient or an asymmetry that the structure's symmetry forbids. Where it makes a site's atoms differ, the largest is given. An NQR line leaves out the hyperfine field of that order, which would split it.", "The remaining notes are on the crystal's structure and ground state.", "Without a U, r²SCAN can turn an insulating oxide or halide with moments into a metal.", "r²SCAN can choose the wrong magnetic order in a metal."], "caution": "Some of these results are doubtful; see the notes after them.", "values": {"sites": {"Gd": {"Vzz_1e21_V_per_m2": -49.1, "asymmetry": 0.01, "isotope": "155Gd", "quadrupole_coupling_size_MHz": 1508, "highest_NQR_line_MHz": 754}, "Y": {"Vzz_1e21_V_per_m2": 10.6, "asymmetry": 0.02}, "O": {"Vzz_1e21_V_per_m2": -2.19, "asymmetry": 0.05, "Vzz_axis": "along c (towards a neighbouring Gd)", "isotope": "17O", "quadrupole_coupling_size_MHz": 1.36, "highest_NQR_line_MHz": 0.407}}}, "structure": {"cell": {"a": 3.594, "c": 13.1}, "sites": [["Gd", "2c", "1/3", "2/3", 0.25], ["Y", "2a", 0, 0, 0], ["O", "4f", "1/3", "2/3", 0.0794]], "relaxed_in": "r²SCAN", "starting_structure": "a calculated one from the Materials Project"}, "ground_state": {"method": "r²SCAN", "program": "dft", "energy_above_hull_meV_per_atom": 98, "magnetic_order": "antiferromagnetic"}, "notes_on_the_results": {"notes": ["Among the atoms of O, Vzz lies along 3 different directions.", "By Löwdin's projections, O's p orbital along the axis of Vzz holds 1.68 electrons, and the two across it 1.66 each on average. These counts move charge from anions to cations, so they compare only between sites with like neighbours, and to about 0.03 electron. In our tests an imbalance of under 0.2 electron followed the gradient poorly.", "At Gd and Y, a coarser mesh of k-points may change the gradient by up to a quarter, or by 0.04 × 10²¹ V/m² where it is small."]}, "run_times": {"this_property": ["r²SCAN single point with electric field gradients, 2 runs (16 atoms, spin-polarised): 2.6 min (320 k-points) and 3.4 min (648 k-points) on 16 vCPUs (AMD EPYC).", "r²SCAN single point (16 atoms, 392 k-points, spin-polarised): 2.0 min on 16 vCPUs (AMD EPYC).", "Together these used 2.1 vCPU-hours."]}}